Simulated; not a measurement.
{"formula": "Y6Se5", "space_group": "C2/m", "property": "plasma frequency and Fermi velocity", "method": {"name": "r²SCAN+rVV10", "program": "The DFT code and BoltzTraP2 26.3.1", "known_error": "In our tests on 28 metals, its plasma frequencies missed the measured ones by 13% in the median and were mostly too high, most of all in the magnets Fe and FeSn, at 1.7 and 2.6 times the measured."}, "notes": ["BoltzTraP2 interpolated the bands from 1810 irreducible k-points. The sums over the Fermi surface are at 300 K, without spin–orbit coupling. The plasma frequency is Drude's, unscreened. All electrons are taken to have one mean free path λ, which isn't calculated. Correlations that make electrons heavier are left out."], "values": {"plasma_frequency_eV": 2.61, "rms_fermi_velocity_1e5_m_per_s": 3.59, "resistivity_times_mean_free_path_1e-16_ohm_m2": 27.8, "lowest_plasma_frequency_eV": 2.52, "highest_plasma_frequency_eV": 2.77, "resistivity_times_mean_free_path_along_best_axis_1e-16_ohm_m2": 26.1, "resistivity_times_mean_free_path_along_worst_axis_1e-16_ohm_m2": 29.9}, "structure": {"cell": {"a": 6.959, "b": 12.054, "c": 6.958, "beta": 109.66}, "sites": [["Y", "4i", 0.2543, 0, 0.7513], ["Y", "8j", 0.2447, 0.3355, 0.7441], ["Se", "2a", 0, 0, 0], ["Se", "4g", 0, 0.3286, 0], ["Se", "4h", 0, 0.1651, 0.5]], "relaxed_in": "r²SCAN+rVV10", "starting_structure": "a calculated one from the Alexandria database"}, "ground_state": {"method": "r²SCAN+rVV10", "program": "dft", "energy_above_hull_meV_per_atom": 10, "magnetic_order": "none"}, "notes_on_the_results": {"notes": ["The plasma frequency is 2.77 eV at 7° from a, 2.53 along b and 2.52 at 7° from the normal to the ab plane, with a root mean square of 2.61. On their own k-mesh, these sums have 0.51 states per eV and atom at the Fermi level.", "The resistivity times λ is 26.1 × 10⁻¹⁶ Ω m² at 17° from a, 27.7 along b and 29.9 at 17° from the normal to the ab plane, with a harmonic mean of 27.8."]}, "run_times": {"this_property": ["r²SCAN+rVV10 single point with band energies, 7 runs (11 atoms, 192 k-points): from 14 s (bands at 94 k-points) to 59 s (bands at 1,810 k-points) on 16 vCPUs (AMD EPYC), summing to 2.7 min.", "BoltzTraP2, band interpolation and Boltzmann transport, 4 runs (11 atoms, 6 bands): from 3 s (94 irreducible k-points) to 16 s (1,810 irreducible k-points) on 4 vCPUs (AMD EPYC), summing to 27 s.", "Together these used 46 vCPU-minutes."]}}